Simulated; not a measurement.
{"formula": "ScPt3", "space_group": "Pm-3m", "property": "relaxed structure and ground state", "method": {"name": "optB88-vdW", "program": "VASP 6.6.1", "in_general": "The crystal is relaxed with density functional theory in VASP, a plane-wave PAW code, using optB88-vdW, a nonlocal van der Waals functional, with spin. DFT starts from a learned potential's guess (PET-MAD or PET-OMat) where that lies near the starting structure, and from the starting structure too where the guess goes far. A few collinear magnetic orders are tried wherever a moment survives, and the relaxation keeps the starting symmetry unless such an order lowers it. All this is at 0 K, for perfectly ordered crystals, without zero-point energy, spin–orbit coupling or a Hubbard U. VASP gives the energies, forces and stresses, and our own optimiser moves the atoms and the cell, with the stress corrected for the finite cutoff."}, "structure": {"cell": {"a": 4.007}, "sites": [["Sc", "1a", 0, 0, 0], ["Pt", "3c", 0, 0.5, 0.5]], "relaxed_in": "optB88-vdW", "starting_structure": "a measured one from the Crystallography Open Database", "before_relaxation": {"space_group": "Pm-3m", "cell": {"a": 3.954}, "sites": [["Sc", "1a", 0, 0, 0], ["Pt", "3c", 0, 0.5, 0.5]]}}, "values": {"volume_Å3_per_atom": 16.08, "density_g_per_cm3": 16.27, "formation_energy_eV_per_atom": -1.095, "band_gap_eV": 0.0, "magnetic_order": "none"}, "measured": ["Measured at an unlisted temperature: a = 3.954 Å (Bronger, Journal of the Less-Common Metals 12, 63, 1967; COD 1523300). The relaxed volume is 4.1% larger."], "notes_on_the_results": {"notes": ["Relaxed ScPt₃: space group Pm-3m, 4 atoms in the primitive cell, 16.08 Å³ per atom, 16.27 g/cm³", "Neighbours: Sc has 12 Pt at 2.83 Å [cuboctahedron]. Pt has 4 Sc at 2.83 Å and 8 Pt at 2.83 Å [cuboctahedron].", "Formation energy: −1.095 eV per atom, from hcp Sc (space group P6_3/mmc) and fcc Pt (space group Fm-3m).", "Magnetism: no moments. No lower state came from starting with parallel spins.", "Band gap (optB88-vdW): none, so it is a metal. The density of states at the Fermi level, averaged over about 0.1 eV, is 0.78 per eV per atom."]}, "run_times": {"this_calculation": ["VASP, optB88-vdW single point, 3 runs (4 atoms, light settings): from 21 s (500 k-points) to 37 s (500 k-points, spin-polarised) on 16 vCPUs, summing to 80 s.", "The learned potential PET-OMat, finite-difference Hessian to precondition DFT's relaxation, 2 runs (4 atoms): 10 to 12 s each on 4 vCPUs (AMD EPYC).", "VASP, optB88-vdW relaxation, 2 runs (4 atoms, 3 steps): 53 s (500 k-points) and 2.1 min (13×13×13 k-mesh) on 16 vCPUs.", "VASP, optB88-vdW single point with band energies (4 atoms, 686 k-points, bands at 100 k-points): 36 s on 16 vCPUs (Intel Xeon).", "Together these used 80 vCPU-minutes."]}}